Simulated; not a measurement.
{"formula": "CmPt2", "space_group": "Fd-3m", "property": "surface energy and work function", "of": {"face": "(1 1 1)", "terminations": ["half a plane of Cm, with Pt at 0.56 Å beneath it as cut", "half a plane of Cm, with 3 Pt at 1.67 Å beneath it as cut"]}, "method": {"name": "r²SCAN on a slab", "program": "dft", "known_error": "In our r²SCAN tests on four faces of Fe and Ni, work functions were 0.25 to 1.0 eV too low, and Fe's mean surface energy matched measurement; other magnets' are untested."}, "notes": ["The slab was started in the crystal's magnetic order, and no other was tried at the face.", "The surface stress is rough: in our test on one face of a metal, it went from 0.8 to 1.9 N/m with the mesh and the thickness.", "The moments are sizes, for each element's outermost atoms, however deep those lie. Each is within a sphere whose radius is about 0.4 of its atom's shortest bond, so a change in that bond at the face changes the value by that alone.", "The cut leaves half of one plane on each side, and a face that ends in a whole plane can have very different values.", "The cut breaks 35.0 Cm–Pt (3.19 Å), 11.7 Pt–Pt (2.72 Å) and 7.8 Cm–Cm (3.34 Å) bonds per nm², for the two new faces together.", "The slab's two sides differ, so its energy and stress are their means, and any pair of numbers is in the order of the terminations.", "The slab is bare and stoichiometric. A learned potential (PET-OMat, with Pu for Cm) chose its cut and starting positions, from which r²SCAN relaxed it, with its middle held. A reconstruction may have been missed, and no other thickness was tried.", "The values leave out spin–orbit coupling.", "The remaining notes are on the crystal's structure and ground state.", "Nearly all the compounds of Cm from which the hull is built are copies of like elements' compounds, so a missing competing phase is likelier than usual.", "r²SCAN can choose the wrong magnetic order in a metal."], "caution": "Some of these results are doubtful; see the notes after them.", "structure": {"origin_choice": 2, "cell": {"a": 7.706}, "sites": [["Cm", "8a", 0.125, 0.125, 0.125], ["Pt", "16d", 0.5, 0.5, 0.5]], "relaxed_in": "r²SCAN", "starting_structure": "a measured one from the Crystallography Open Database", "slab": {"atoms": 48, "thickness_A": 17.8, "surface_cell": {"a": 5.45, "b": 9.44, "gamma": 90.0}}}, "values": {"mean_surface_energy_J_per_m2": 1.57, "work_function_eV": [3.61, 3.19], "mean_tensile_surface_stress_averaged_over_directions_N_per_m": 0.4, "outer_atoms_move_out_from_slab_middle_A": [{"Cm": -0.28}, {"Cm": -0.2}], "moment_within_spheres_of_topmost_atoms_μB": [{"Cm": 6.71}, {"Cm": 6.91}], "their_moment_within_spheres_in_the_crystal_μB": [{"Cm": 6.87}, {"Cm": 6.87}]}, "ground_state": {"method": "r²SCAN", "program": "dft", "energy_above_hull_meV_per_atom": 0, "magnetic_order": "antiferromagnetic"}, "notes_on_the_results": {"notes": ["Relaxing moves Pt atoms by up to 1.5 Å, so the values are of a face that has rearranged, and may no longer end as it was cut.", "Another cut of this face gives 1.71 J/m², as the mean of its two sides.", "Another cut of this face gives 1.64 J/m²."]}, "run_times": {"this_property": ["The learned potential PET-OMat, first guess at the structure, which DFT may not use (12 atoms): 8 s on 4 vCPUs (AMD EPYC).", "The learned potential PET-OMat, screening and relaxations of candidate slabs, 3 runs (at most 96 atoms): from 51 s (1 face) to 1.8 min (7 faces) on 16 vCPUs, summing to 3.6 min.", "r²SCAN relaxation in a fixed cell, 5 runs (spin-polarised, cell with vacuum): from 4.9 min (24 atoms, 49 k-points, 5 steps) to 2.9 h (48 atoms, 28 k-points, 17 steps) on 16 vCPUs (AMD EPYC), summing to 5.4 h.", "r²SCAN relaxation in a fixed cell, 2 runs (72 atoms, 16 k-points, spin-polarised, cell with vacuum): 2.3 h (9 steps) and 4.9 h (12 steps) on 32 vCPUs (AMD EPYC).", "r²SCAN single point, 6 runs (spin-polarised): from 97 s (12 atoms, 800 k-points) to 43 min (36 atoms, 60 k-points, cell with vacuum) on 16 vCPUs (AMD EPYC), summing to 66 min.", "r²SCAN single point, 7 runs (spin-polarised): from 4.7 min (24 atoms, 425 k-points) to 2.4 h (72 atoms, 30 k-points, cell with vacuum) on 32 vCPUs, summing to 5.0 h.", "Together these used 495 vCPU-hours.", "These runs were for 7 cuts of its faces together."]}}